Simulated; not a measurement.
{"formula": "ZnAl", "space_group": "Cm", "property": "orbital make-up of the electronic states", "method": {"name": "r²SCAN, with Löwdin's projections of the states", "program": "our DFT code", "known_error": "In our tests on 61 crystals, our DFT code and VASP agreed within 0.05 eV on a centre and 1 point on a share nine times in ten, but another choice of orbitals often changes a share by 10 to 60% of itself, and typically moves a centre by 0.1 eV, or by 0.3 for an early metal's d and 0.7 for a metal's p."}, "notes": ["Our DFT code projects the states on free atoms' orbitals, made orthogonal by Löwdin's method, and our own script averages over energy, so counts and shares are approximate.", "A shell's centre is the mean energy of the middle 80% of its filled states, over all its element's atoms, and its marks are the means around their 10% and 90% points. Its count includes its share of the bonds, so a formally empty shell has one too.", "In our tests against measurement (in arXiv:1505.05245 and arXiv:2007.11150), r²SCAN put the d states of Zn and Cd 1.6 to 3.2 eV too high.", "Energies are from the Fermi level, and states are counted down to −17 eV. A shell may have gaps between its marks, so its centre is a mean and needn't be a level. Weight in a distant band can pull a mark far out, and the centre too.", "Densities of states are of both spins, and are converged to about 5%, except beside narrow peaks and in dips. Those at the Fermi level are averaged over about 0.1 eV, so beside a steep edge they take in its tail."], "caution": "Some of these results are doubtful; see the notes after them.", "values": {"filled_shells": {"Zn 3d": {"electrons_per_atom": 9.9, "centre_eV": -7.95, "lower_mark_eV": -8.4, "upper_mark_eV": -7.5}, "Al 3p": {"electrons_per_atom": 2.6, "centre_eV": -4.54, "lower_mark_eV": -9.0, "upper_mark_eV": -0.9}}, "states_at_the_fermi_level_per_eV_per_atom": 0.32, "mean_states_per_eV_per_atom_in_ranges_from_the_fermi_level": {"−1.5 to 0 eV": 0.3, "−0.3 to 0 eV": 0.31, "0 to 0.3 eV": 0.33, "0 to 1.5 eV": 0.32}, "shares_at_the_fermi_level_percent": {"Al 3p": 45, "Zn 3d": 2, "the rest": 53}, "states_at_the_fermi_level_per_eV_per_atom_of_its_element": {"Zn 3d": 0.012, "Al 3p": 0.28}}, "structure": {"cell": {"a": 12.029, "b": 2.813, "c": 5.544, "beta": 102.3}, "sites": [["Zn", "2a", 0, 0, 0], ["Zn", "2a", -0.0007, 0, 0.5047], ["Zn", "2a", 0.3354, 0, 0.6702], ["Al", "2a", 0.3379, 0, 0.171], ["Al", "2a", 0.666, 0, 0.8353], ["Al", "2a", 0.6653, 0, 0.3348]], "relaxed_in": "r²SCAN", "starting_structure": "a calculated one from the Alexandria database"}, "ground_state": {"method": "r²SCAN", "program": "our DFT code", "energy_above_hull_meV_per_atom": 37, "magnetic_order": "none"}, "notes_on_the_results": {"notes": ["Within 1.5 eV of the Fermi level the density of states, per eV and atom and averaged over about 0.1 eV, is highest (0.35) at the upper end of that range. Within 1.5 eV of the Fermi level it is lowest (0.29) at −0.50 eV.", "The rest of the states lies in shells that aren't named, such as most elements' outer s, or in no orbital, as between the atoms. At the Fermi level it is so large that the named shells are a poor description. Most metals' empty p shells aren't projected on, so their neighbours' counts and shares take in part of that weight.", "The remaining notes are on the crystal's structure and ground state.", "Another structure of this formula, one from Alexandria in space group R-3m, lies 13 meV per atom below the crystal."]}, "run_times": {"this_property": ["Our DFT code, r²SCAN single point with density of states (6 atoms, 1,183 k-points, 6,912-point k-mesh for the density of states): 69 s on 16 vCPUs (Intel Xeon)."]}}